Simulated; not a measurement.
{"material": "amorphous SiO₂/largely crystalline HfO₂ with an oxide layer of 50% Dy and 50% V", "family": "dipole layers between amorphous silica and largely crystalline hafnia", "design": {"dopant": "Dy", "codopant": "V", "share": 50}, "added_cations_1e14_per_cm2": {"Dy": 3.63, "V": 3.63}, "method": "Learned potentials made this structure. NEP89 quenched the two films, and PET-MAD relaxed them, and then, with every mass set to 25 u, melted the middle of the stack at 5000 K, held it at 3200 K for 4.5 ps, cooled it to 1400 K in 9 ps and then to 100 K, and relaxed it. r²SCAN in our DFT code at 500 eV (PAW, Γ point, dipole correction) then relaxed it for up to 12 steps, towards 0.12 eV/Å. Atoms tagged 0 stayed where the potentials put them, and those tagged 2 moved as one body. The undoped stacks' and crystalline oxides' values were calculated beforehand in our DFT code, with the same PAW files. A threshold shift is the vacuum step of a blank, which is the same stack with a layer of HfO₂, less this stack's. The learned potential is poor for open 4f shells, so it melted Y in place of Dy, and only the DFT relaxation tells the two apart. There Dy is trivalent, with its 4f electrons held in the core, so their levels are left out of the gap.", "check_against_measurements": "This method missed its check: for six elements, differences between mean shifts were 0.32 V off, where 0.25 was allowed and predicting no change gives 0.44. That supports a large change's direction, and not its size. The other quantities are unchecked. Measured with Dy alone, in other stacks: about −0.25 V from a 1 nm cap, of which an unknown share reached the interface (Van Elshocht et al., Journal of Vacuum Science and Technology B 27, 209, 2009). No measured shift was compared for V.", "limits": "There is no silicon channel, gate metal or fixed charge, and the layer was put at the interface by hand. The potentials have no explicit long-range electrostatics. PET-MAD's energies favour large dipoles more than r²SCAN's do, so it probably exaggerates differences between layers. The slab's free faces can set its gap. The melt's height is fixed by an assumed volume for each oxide, which the added thickness mostly repeats.", "note": "This is one small glass. Its step scatters from glass to glass by 0.6 to 1.2 V, depending on the layer, so only the mean of many is a prediction. A state's shares are as our DFT code divides it among the atoms, and another division would give other shares.", "caution": "Some of these results are doubtful; see the notes after them.", "zero_of_the_shifts": "The blank only adds HfO₂ to HfO₂, which should shift nothing, yet its vacuum step lies 0.26 ± 0.05 V from that of the stack with no layer, for an unknown cause. So the zero of these shifts is unsure by about that much, and those from the blank were mostly more negative than the measured ones.", "threshold_shift_of_all_cells_V": {"mean": -0.297, "standard_error": 0.083, "cells": 126, "mean_from_the_stack_with_no_layer": -0.037}, "r2SCAN": {"vacuum_step_hafnia_less_silica_eV": -2.146, "slab_gap_eV": 1.526, "highest_filled_state_shares": {"O": 0.94, "Si": 0.03, "Hf": 0.0, "V": 0.0, "Dy": 0.02}, "lowest_empty_state_shares": {"O": 0.26, "Si": 0.0, "Hf": 0.03, "V": 0.72, "Dy": 0.0}, "threshold_shift_V": 1.139, "largest_force_left_eV_per_angstrom": 0.316, "dopants": {"Dy": {"effective_coordination_number": 4.86, "oxygen_bond_angstrom": 2.216, "share_of_its_oxygens_on_Si": 0.43, "share_of_its_oxygens_on_Hf": 0.38}, "V": {"effective_coordination_number": 4.17, "oxygen_bond_angstrom": 1.733, "share_of_its_oxygens_on_Si": 0.12, "share_of_its_oxygens_on_Hf": 0.44}}, "Si_O_Si_bridges": 44, "oxygens_on_one_Si": 9, "O_O_bonds": 0}, "structure_from_the_learned_potentials": {"cell_angstrom": [10.5, 10.5, 30.0], "elements": "O Si O Si O O O O O O Si O Si O O O O Si O Si O O O Si O O Si O O O O Si Si Si O O Si O Si O O O O O O O Si Si Si O Si O Si Si O Si O O O O Si O Si Si O O O O O O Si O O Hf O O Hf Hf Hf Hf O Hf O O Hf O Hf Hf Hf Hf O Hf O O O Hf O O Hf Hf O O O O O O O O O O O Hf Hf O O O O O Hf O Hf Hf O Hf Hf O O O Hf O O O O O O O Hf O O O O O O O V V Dy O O O O O O Dy O O V O O O O O O O O V Dy Dy", "tags": "011100111010010010100100011001100000111000110001110100000111101111111011211212222112122221111221122112222122121211212221211211122221121111121211111111111111111111111111", "positions_angstrom": [[3.092, 1.121, 7.813], [9.788, 9.159, 11.433], [5.366, 6.216, 9.858], [5.813, 7.623, 10.577], [2.183, 6.984, 6.021], [3.866, 6.94, 8.062], [1.655, 2.112, 9.866], [8.271, 9.822, 11.659], [0.326, 10.295, 11.729], [9.058, 6.115, 8.73], [3.082, 9.394, 10.809], [5.565, 9.463, 7.654], [1.804, 0.98, 8.778], [10.474, 6.04, 10.841], [3.583, 2.873, 5.998], [0.832, 9.074, 6.66], [9.156, 1.726, 10.756], [8.568, 6.41, 7.22], [2.283, 10.019, 9.537], [7.041, 9.083, 8.216], [3.903, 4.361, 8.295], [9.899, 8.415, 9.954], [1.005, 6.893, 8.333], [4.42, 4.039, 6.781], [9.868, 6.897, 6.331], [6.34, 6.999, 12.043], [7.054, 3.348, 12.232], [9.535, 0.22, 5.652], [8.294, 2.97, 8.281], [0.142, 3.371, 12.752], [4.588, 8.704, 10.669], [8.001, 0.454, 6.184], [0.483, 0.132, 6.386], [3.167, 1.306, 6.207], [6.786, 10.088, 5.447], [8.024, 4.979, 6.597], [2.737, 6.531, 11.804], [3.967, 7.332, 16.179], [9.647, 4.109, 13.712], [7.524, 7.674, 7.462], [7.779, 2.079, 6.006], [0.487, 0.898, 7.833], [6.916, 8.516, 9.748], [9.643, 5.754, 13.559], [7.997, 10.326, 7.714], [5.934, 3.531, 6.988], [3.774, 6.914, 6.418], [8.052, 2.496, 9.763], [6.562, 5.282, 16.011], [2.317, 8.054, 11.397], [7.532, 3.424, 6.93], [6.746, 7.04, 16.094], [3.947, 5.738, 9.169], [5.308, 9.598, 6.057], [4.627, 8.132, 5.706], [0.841, 7.464, 6.809], [4.285, 0.281, 5.64], [7.027, 1.184, 9.893], [6.988, 1.694, 12.389], [9.958, 7.992, 12.54], [7.824, 0.803, 11.294], [4.343, 5.45, 5.953], [10.278, 6.891, 9.475], [5.562, 5.804, 12.916], [7.523, 3.702, 10.7], [1.54, 6.13, 12.816], [6.637, 3.5, 15.79], [2.898, 5.68, 10.413], [8.088, 3.761, 13.386], [1.712, 0.873, 5.575], [0.008, 6.493, 12.411], [4.022, 6.298, 12.763], [3.628, 3.119, 22.547], [3.654, 10.002, 20.372], [1.49, 1.727, 16.905], [8.829, 8.366, 24.501], [9.818, 6.112, 16.493], [10.126, 3.115, 24.13], [2.214, 8.367, 23.029], [4.878, 3.115, 24.131], [6.349, 10.115, 22.739], [6.605, 1.21, 18.809], [7.748, 3.103, 18.749], [8.878, 6.614, 22.544], [9.287, 10.1, 20.413], [8.828, 1.368, 24.501], [10.125, 6.614, 24.129], [10.127, 10.114, 24.13], [7.463, 1.365, 23.026], [0.992, 4.857, 19.011], [2.508, 8.369, 20.932], [3.688, 3.286, 20.457], [5.044, 1.478, 14.55], [8.878, 10.114, 22.544], [3.58, 8.368, 24.505], [6.399, 4.642, 19.18], [7.835, 1.335, 20.707], [3.579, 4.872, 24.505], [2.213, 4.868, 23.03], [3.452, 6.641, 20.432], [4.936, 8.035, 20.094], [0.77, 4.865, 24.552], [3.579, 1.368, 24.504], [8.829, 4.867, 24.502], [1.1, 6.617, 22.74], [7.67, 4.804, 20.808], [8.879, 3.115, 22.543], [6.022, 8.364, 24.549], [10.318, 3.134, 18.613], [6.351, 3.115, 22.741], [9.535, 8.052, 16.387], [4.877, 10.114, 24.13], [9.123, 9.879, 17.064], [10.072, 8.281, 20.476], [6.021, 1.365, 24.552], [3.183, 0.032, 11.958], [1.1, 3.115, 22.742], [1.1, 10.117, 22.741], [7.464, 4.865, 23.026], [5.522, 10.447, 19.897], [2.212, 1.366, 23.03], [9.021, 6.618, 20.368], [10.441, 1.381, 20.566], [7.463, 8.366, 23.026], [1.354, 1.386, 18.938], [2.345, 4.889, 20.922], [2.153, 9.906, 15.611], [3.628, 10.116, 22.546], [4.876, 6.614, 24.13], [6.349, 6.615, 22.739], [3.629, 6.618, 22.545], [10.2, 4.877, 20.618], [5.845, 8.865, 17.778], [0.771, 8.366, 24.553], [7.551, 8.432, 20.924], [2.76, 1.419, 20.833], [9.138, 3.034, 20.379], [2.426, 3.264, 18.903], [9.868, 6.175, 18.517], [0.771, 1.364, 24.554], [1.081, 5.258, 16.9], [6.021, 4.864, 24.552], [2.616, 10.383, 18.803], [2.627, 6.161, 18.712], [5.439, 8.135, 16.194], [6.504, 8.393, 19.397], [1.121, 1.709, 11.864], [5.729, 4.273, 12.357], [5.519, 5.151, 17.35], [9.916, 3.991, 15.3], [7.167, 6.797, 19.098], [8.082, 5.126, 16.719], [9.964, 0.548, 15.631], [8.816, 2.842, 16.734], [5.205, 1.565, 17.328], [10.324, 10.451, 18.499], [1.233, 0.792, 15.514], [1.924, 1.446, 14.088], [5.888, 5.575, 14.496], [7.795, 0.944, 17.103], [5.432, 2.814, 19.626], [4.847, 5.131, 20.318], [7.898, 9.712, 18.893], [3.826, 3.482, 15.839], [5.398, 9.198, 14.912], [5.165, 2.479, 15.881], [3.703, 10.407, 14.027], [3.257, 5.378, 16.718]]}, "structure_after_r2SCAN": {"cell_angstrom": [10.5, 10.5, 30.0], "elements": "O Si O Si O O O O O O Si O Si O O O O Si O Si O O O Si O O Si O O O O Si Si Si O O Si O Si O O O O O O O Si Si Si O Si O Si Si O Si O O O O Si O Si Si O O O O O O Si O O Hf O O Hf Hf Hf Hf O Hf O O Hf O Hf Hf Hf Hf O Hf O O O Hf O O Hf Hf O O O O O O O O O O O Hf Hf O O O O O Hf O Hf Hf O Hf Hf O O O Hf O O O O O O O Hf O O O O O O O V V Dy O O O O O O Dy O O V O O O O O O O O V Dy Dy", "tags": "011100111010010010100100011001100000111000110001110100000111101111111011211212222112122221111221122112222122121211212221211211122221121111121211111111111111111111111111", "positions_angstrom": [[3.092, 1.121, 7.813], [9.759, 9.225, 11.41], [5.355, 6.206, 9.871], [5.779, 7.66, 10.524], [2.183, 6.984, 6.021], [3.866, 6.94, 8.062], [1.666, 2.159, 9.819], [8.239, 9.892, 11.663], [0.294, 10.371, 11.688], [9.058, 6.115, 8.73], [3.047, 9.404, 10.782], [5.565, 9.463, 7.654], [1.804, 0.98, 8.778], [10.424, 6.132, 10.878], [3.583, 2.873, 5.998], [0.832, 9.074, 6.66], [9.127, 1.771, 10.737], [8.568, 6.41, 7.22], [2.251, 10.048, 9.531], [7.041, 9.083, 8.216], [3.903, 4.361, 8.295], [9.861, 8.46, 9.941], [1.005, 6.893, 8.333], [4.42, 4.039, 6.781], [9.868, 6.897, 6.331], [6.327, 7.083, 11.989], [7.026, 3.467, 12.226], [9.535, 0.22, 5.652], [8.294, 2.97, 8.281], [-0.058, 3.751, 12.359], [4.523, 8.683, 10.571], [8.001, 0.454, 6.184], [0.483, 0.132, 6.386], [3.167, 1.306, 6.207], [6.786, 10.088, 5.447], [8.024, 4.979, 6.597], [2.635, 6.584, 11.697], [3.858, 7.969, 15.574], [9.612, 4.214, 13.612], [7.524, 7.674, 7.462], [7.779, 2.079, 6.006], [0.487, 0.898, 7.833], [6.909, 8.544, 9.746], [9.676, 5.902, 13.73], [7.997, 10.326, 7.714], [5.934, 3.531, 6.988], [3.774, 6.914, 6.418], [8.008, 2.552, 9.767], [6.386, 5.635, 15.79], [2.2, 8.078, 11.261], [7.532, 3.424, 6.93], [6.687, 7.415, 15.697], [3.947, 5.738, 9.169], [5.308, 9.598, 6.057], [4.627, 8.132, 5.706], [0.841, 7.464, 6.809], [4.285, 0.281, 5.64], [6.964, 1.265, 9.947], [7.042, 1.817, 12.445], [9.914, 8.077, 12.555], [7.79, 0.875, 11.324], [4.343, 5.45, 5.953], [10.26, 6.931, 9.468], [5.467, 5.904, 12.761], [7.528, 3.782, 10.699], [1.514, 6.236, 12.825], [6.291, 3.833, 15.766], [2.829, 5.686, 10.349], [7.991, 4.008, 13.401], [1.712, 0.873, 5.575], [-0.027, 6.579, 12.446], [3.954, 6.41, 12.589], [3.329, 3.577, 22.249], [3.36, 10.419, 20.082], [1.318, 2.082, 16.662], [8.529, 8.823, 24.203], [9.57, 6.691, 16.118], [9.826, 3.572, 23.832], [1.915, 8.825, 22.731], [4.578, 3.573, 23.833], [6.05, 10.573, 22.441], [6.282, 1.678, 18.549], [7.457, 3.601, 18.49], [8.578, 7.072, 22.246], [8.985, 10.563, 20.134], [8.529, 1.825, 24.203], [9.826, 7.072, 23.831], [9.827, 10.572, 23.832], [7.163, 1.823, 22.728], [0.697, 5.285, 18.582], [2.204, 8.804, 20.635], [3.366, 3.747, 20.164], [4.569, 1.979, 14.372], [8.578, 10.572, 22.246], [3.28, 8.826, 24.207], [6.097, 5.108, 18.961], [7.523, 1.794, 20.42], [3.28, 5.329, 24.207], [1.914, 5.326, 22.732], [3.136, 7.072, 20.119], [4.625, 8.454, 19.776], [0.47, 5.323, 24.254], [3.28, 1.826, 24.206], [8.53, 5.324, 24.204], [0.801, 7.075, 22.442], [7.4, 5.271, 20.546], [8.58, 3.573, 22.245], [5.723, 8.822, 24.251], [10.027, 3.564, 18.271], [6.051, 3.572, 22.443], [9.298, 8.59, 16.088], [4.577, 10.572, 23.832], [8.782, 10.347, 16.817], [9.763, 8.74, 20.176], [5.722, 1.822, 24.254], [3.208, -0.034, 11.98], [0.8, 3.573, 22.444], [0.801, 10.575, 22.443], [7.164, 5.323, 22.728], [5.245, 10.812, 19.559], [1.913, 1.824, 22.732], [8.753, 7.058, 20.045], [10.141, 1.857, 20.302], [7.163, 8.823, 22.728], [1.075, 1.811, 18.672], [2.037, 5.358, 20.615], [1.73, 10.242, 15.424], [3.329, 10.574, 22.248], [4.577, 7.072, 23.832], [6.05, 7.072, 22.441], [3.329, 7.076, 22.247], [9.936, 5.329, 20.242], [5.652, 9.15, 17.456], [0.472, 8.823, 24.255], [7.237, 8.894, 20.648], [2.476, 1.851, 20.536], [8.86, 3.501, 20.068], [2.091, 3.685, 18.647], [9.558, 6.627, 18.154], [0.472, 1.822, 24.256], [0.831, 5.838, 16.484], [5.722, 5.322, 24.254], [2.294, 10.764, 18.538], [2.419, 6.552, 18.343], [5.426, 8.573, 15.799], [6.214, 8.848, 19.134], [0.853, 1.91, 11.712], [5.668, 4.35, 12.298], [5.362, 5.737, 17.121], [10.044, 3.676, 15.041], [6.927, 7.238, 18.851], [8.004, 5.437, 16.154], [9.645, 0.978, 15.412], [8.522, 3.209, 16.429], [4.783, 1.881, 17.123], [9.991, 10.937, 18.24], [0.918, 1.198, 15.284], [1.714, 1.731, 13.857], [5.625, 5.8, 14.358], [7.422, 1.379, 16.862], [5.112, 3.275, 19.331], [4.543, 5.574, 20.087], [7.598, 10.151, 18.633], [3.514, 4.023, 15.814], [5.542, 9.816, 14.724], [4.765, 2.899, 15.75], [3.474, 10.637, 14.036], [3.028, 6.058, 16.28]]}, "notes_on_the_results": {"known_limit": "Where our DFT code holds a lanthanide's 4f shell in the core, it uses pslibrary's PAW files with an added f projector. That projector was set by agreement with VASP, so a repeat in VASP isn't wholly independent. "}, "run_times": ["melt and quench of 2 cells with the learned potential PET-MAD, 64 runs (168 atoms): 2,543 to 5,725 s each on 4 vCPUs (AMD EPYC, Intel Xeon).", "r²SCAN relaxation in our DFT code, 128 runs (168 atoms): 115 to 1,198 s each on 16 vCPUs (AMD EPYC, Intel Xeon).", "HSE06 single point in our DFT code, 4 runs (168 atoms): 693 to 1,513 s each on 16 vCPUs (AMD EPYC, Intel Xeon)."]}